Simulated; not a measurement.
{"formula": "Cs(BF4)2", "space_group": "C2/m", "property": "relaxed structure and formation energy", "method": {"name": "r²SCAN", "program": "dft", "known_error": "On oxides and halides in our tests, it missed measured formation enthalpies by 0.07 eV per atom and volumes by 1% on average. Its competing phases and elements may have used any of our builds. Put on one zero, their energies agreed within 0.13 meV per atom in nine of ten, but about one magnetic run in fifty ended in another state."}, "notes": ["DFT took every step of the relaxation. No distortion of lower symmetry was looked for, except any that an order of spins or orbitals brings, so the crystal may be unstable against one.", "The hull is built from a list of measured and predicted phases of these elements, in the same method. Most of those were relaxed by a learned potential and then loosely by DFT, which in a few left the potential's cell as it was.", "A label such as F1 counts that element's sites, in the structure's order.", "The formation energy is relative to bcc Cs, α-rhombohedral B and F₂ molecules.", "Our list of phases has no other structure of this formula, so none was compared.", "Where the moments lie on non-metals, the gap in r²SCAN can be far narrower than a hybrid functional's.", "r²SCAN can choose the wrong magnetic order, or give one to a crystal that really has none."], "caution": "Some of these results are doubtful; see the notes after them.", "values": {"formation_energy_eV_per_atom": -2.835, "energy_above_hull_meV_per_atom": 38, "cohesive_energy_eV_per_atom": 4.66, "band_gap_eV": 1.11, "gap_is_direct": false, "least_direct_gap_eV": 1.14, "density_g_per_cm3": 2.81, "volume_Å3_per_atom": 16.44, "magnetic_order": "ferromagnetic", "kind_of_order_is_decided_in_this_method": false, "net_moment_μB_per_formula_unit": 1.0, "dimensions_of_bonding": 3, "is_polar": false, "nearest_neighbours_Å": {"B–F": 1.37, "Cs–F": 3.09}, "neighbours": {"Cs": "14 F at 3.09 to 3.59 Å [2 more F at 4.09 Å]", "B": "4 F (3 at 1.37 and 1 at 1.52 Å)", "F1": "1 B at 1.37 Å and 1 Cs at 3.09 Å", "F2": "1 B at 1.52 Å and 2 Cs at 3.59 Å", "F3": "1 B at 1.37 Å and 2 Cs at 3.17 and 3.21 Å"}, "shortest_distances_of_other_pairs_Å": {"Cs–B": 3.76}, "lowest_mixture_of_other_formulas": [{"formula": "CsBF4", "space_group": "Pnma", "share_of_atoms": 0.545, "formation_energy_eV_per_atom": -3.261, "structure_is_from": "the Materials Project"}, {"formula": "BF3", "space_group": "P2_1/c", "share_of_atoms": 0.364, "formation_energy_eV_per_atom": -2.998, "structure_is_from": "the Materials Project"}, {"formula": "F2", "space_group": "C2/c", "share_of_atoms": 0.091, "formation_energy_eV_per_atom": -0.048, "structure_is_from": "the Materials Project"}], "energy_above_that_mixture_meV_per_atom": 38}, "structure": {"cell": {"a": 8.592, "b": 6.88, "c": 7.326, "beta": 123.37}, "sites": [["Cs", "2a", 0, 0, 0], ["B", "4i", 0.2524, 0, 0.7129], ["F", "4i", 0.2134, 0, 0.5043], ["F", "4i", 0.4638, 0, 0.8435], ["F", "8j", 0.199, 0.1656, 0.7675]], "relaxed_in": "r²SCAN", "before_relaxation": {"source": "a calculated one from the Alexandria database", "space_group": "C2/m", "cell": {"a": 8.917, "b": 6.947, "c": 7.377, "beta": 122.14}, "sites": [["Cs", "2a", 0, 0, 0], ["B", "4i", 0.2563, 0, 0.7154], ["F", "4i", 0.2157, 0, 0.5034], ["F", "4i", 0.4546, 0, 0.8327], ["F", "8j", 0.2024, 0.166, 0.7689]]}}, "notes_on_the_results": {"notes": ["The lowest orders that were compared lie within 1 meV per magnetic atom of each other, so in this method the crystal would order only below about 10 K, if at all, unless other pairs of spins couple more strongly.", "Started from a learned potential's guess instead, DFT relaxes the crystal into another form, which isn't clearly lower.", "The magnetic order is undecided, since the lowest states are too close to rank with confidence.", "The band gap is indirect, from the zone-boundary point k = (0, 0, 0.5) to a point near k = (0.89, 0.06, −0.75). Both edges of the gap belong to the minority spin. The least direct gap within one spin lies at a point near k = (0.2, 0, −0.43). Here k is in the reciprocal axes of the conventional cell."]}, "run_times": {"relaxation_and_ground_state": ["The learned potential PET-MAD, first guess at the structure, which DFT may not use (11 atoms): 15 s on 4 vCPUs (AMD EPYC).", "r²SCAN single point, 15 runs: from 7 s (11 atoms, 48 k-points, light settings) to 22 s (22 atoms, 32 k-points, spin-polarised, light settings) on 4 vCPUs (Intel Xeon), summing to 3.9 min.", "r²SCAN single point, 23 runs (spin-polarised): from 4 s (22 atoms, 30 k-points, light settings) to 47 s (22 atoms, 90 k-points, light settings) on 16 vCPUs, summing to 6.1 min.", "r²SCAN relaxation, 3 runs (11 atoms, spin-polarised): from 8 s (48 k-points, 8 steps) to 17 s (243 k-points, 10 steps) on 16 vCPUs, summing to 37 s.", "r²SCAN single point (11 atoms, 48 k-points, spin-polarised, light settings): 27 s on 4 vCPUs (Intel Xeon).", "r²SCAN single point with band energies, 2 runs (11 atoms, 252 k-points, spin-polarised): 11 s (bands at 35 k-points) and 40 s (bands at 91 k-points) on 16 vCPUs (Intel Xeon).", "Together these used 2.3 vCPU-hours."]}}